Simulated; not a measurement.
{"formula": "NdCo9Si4", "space_group": "I4/mcm", "property": "Bader charges", "method": {"name": "r²SCAN, with Bader's analysis of the density", "program": "our DFT code", "known_error": "In our tests on ten compounds of lanthanides with 4f in the core, our DFT code's charge on the lanthanide was 0.03 to 0.08 e higher than VASP's, and no other element's differed by more."}, "notes": ["Sites are numbered by element in the order of the structure's list, and are given only where an element's atoms differ by 0.05 e or more.", "A Bader charge is not an oxidation state: in a salt it's usually smaller, and in an alloy it also counts how the atoms share the space.", "Our own script averages the atoms' charges, and gives any maximum of the density on a bond between two like atoms of a non-metal or metalloid to those atoms.", "Electrons between the atoms, as in an electride, count as an atom's unless the density has a maximum there.", "The remaining notes are on the crystal's structure and ground state.", "Nd is calculated as trivalent, with its 4f electrons held in the core, so their moment and levels are left out. Its PAW file is pslibrary's, regenerated with an added f projector that was set by agreement with VASP.", "r²SCAN can give a metal moments that are too large, or that the real one lacks, and can choose the wrong order."], "values": {"mean_charges_e": {"Nd": 1.65, "Co": -0.24, "Si": 0.12}, "charges_of_unlike_sites_e": {"Co1": -0.38, "Co2": -0.13, "Co3": -0.32}, "mean_basin_volumes_Å3": {"Nd": 17.5, "Co": 11.6, "Si": 12.3}}, "structure": {"cell": {"a": 7.693, "c": 11.574}, "sites": [["Nd", "4a", 0, 0, 0.25], ["Co", "4d", 0, 0.5, 0], ["Co", "16k", 0.068, 0.1967, 0], ["Co", "16l", 0.1281, 0.6281, 0.3199], ["Si", "16l", 0.1675, 0.6675, 0.1242]], "relaxed_in": "r²SCAN", "starting_structure": "a calculated one from the Materials Project"}, "ground_state": {"method": "r²SCAN", "program": "our DFT code", "energy_above_hull_meV_per_atom": 0, "magnetic_order_without_4f_moments": "ferromagnetic"}, "run_times": {"this_property": ["Our DFT code, r²SCAN single point with Bader charges (28 atoms, 400 k-points, spin-polarised): 2.0 min on 16 vCPUs (AMD EPYC)."]}}